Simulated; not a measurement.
{"formula": "FeV2O4", "space_group": "I4_1/a", "property": "a calculation that gave no result", "of": {"calculation": "a slab", "settings": {"faces": 3, "most_electrons": 3000, "hybrid_electrons": 1650, "states": true, "thickness": 12, "hybrid": true}, "face": "(1 1 0)", "cut": "1 of 2"}, "method": {"name": "a slab, for the crystal as relaxed in r²SCAN+U (U = 2.5 eV on Fe and 1 eV on V)", "program": "dft"}, "notes": ["Those differ slightly, which adds to the error of any difference between the runs, and can by itself fail a check.", "The remaining notes are on the crystal's structure and ground state.", "A non-collinear magnetic order, of which none was calculated, may be lower.", "In our tests on oxides, the gap in r²SCAN with a U missed measured ones by 0.5 eV on average, and was about as often too wide as too narrow.", "r²SCAN+U can choose the wrong magnetic order, or give one to a crystal that really has none.", "With a U, an order of the d orbitals can distort a crystal far more than it really does."], "caution": "The crystal's structure or ground state is in some doubt; see the notes after the results.", "structure": {"origin_choice": 2, "cell": {"a": 5.997, "c": 8.474}, "sites": [["Fe", "4a", 0, 0.25, 0.125], ["V", "8d", 0, 0, 0.5], ["O", "16f", 0.0079, 0.0209, 0.7363]], "relaxed_in": "r²SCAN+U (U = 2.5 eV on Fe and 1 eV on V)", "starting_structure": "a measured one from the Crystallography Open Database"}, "ground_state": {"method": "r²SCAN+U", "program": "dft", "energy_above_hull_meV_per_atom": 0, "magnetic_order": "ferrimagnetic"}, "notes_on_the_results": {"notes": ["The slab of (1 1 0) gave no values. A run needed more time or memory than it was given.", "The remaining notes are on the crystal's structure and ground state.", "The crystal's structure is within 0.1 Å of space group Fd-3m.", "The crystal's relaxation began in space group Fd-3m with 14 atoms in the primitive cell, and didn't keep that symmetry.", "The lowest calculated mixture of competing phases rests on the fitted energy of Fe, with which that metal's compounds are usually off by 0.1 eV for each of its atoms, and seldom by over 0.3. Alloys and other metal-rich compounds of Fe are left out in r²SCAN+U, and one of them might lower the mixture."]}, "run_times": {"this_calculation": ["The learned potential PET-OMat, first guess at the structure, which DFT may not use (14 atoms): 10 s on 4 vCPUs (Intel Xeon).", "The learned potential PET-OMat, screening and relaxations of candidate slabs, 3 runs (at most 96 atoms): from 2.1 min (1 face) to 7.4 min (13 faces) on 16 vCPUs, summing to 14 min.", "r²SCAN+U single point, 2 runs (70 atoms, 16 k-points, spin-polarised, cell with vacuum): 26 min to 1.8 h each on 32 vCPUs.", "r²SCAN+U single point, 11 runs (spin-polarised): from 13 s (14 atoms, 96 k-points) to 10 min (140 atoms, 15 k-points, cell with vacuum) on 16 vCPUs (AMD EPYC), summing to 26 min.", "r²SCAN+U single point (140 atoms, 16 k-points, spin-polarised, cell with vacuum): 7.2 min on 32 vCPUs (AMD EPYC).", "r²SCAN+U single point, out of memory, 3 runs (spin-polarised, cell with vacuum): from 12 s (140 atoms, 9 k-points) to 27 s (70 atoms, 100 k-points) on 32 vCPUs (AMD EPYC), summing to 59 s.", "r²SCAN+U single point, out of memory (70 atoms, 16 k-points, spin-polarised, cell with vacuum): 8 s on 16 vCPUs (AMD EPYC).", "r²SCAN+U relaxation in a fixed cell, 5 runs (spin-polarised): from 86 s (28 atoms, 40 k-points, 6 steps) to 19 min (84 atoms, 4 k-points, cell with vacuum, 19 steps) on 16 vCPUs (AMD EPYC), summing to 28 min.", "r²SCAN+U relaxation in a fixed cell, 2 runs (140 atoms, spin-polarised, cell with vacuum): 15 min (12 k-points, 7 steps) and 16 min (9 k-points, 9 steps) on 32 vCPUs (AMD EPYC).", "r²SCAN+U single point with band energies (140 atoms, 16 k-points, bands at 20 k-points, spin-polarised, cell with vacuum): 12 min on 32 vCPUs (AMD EPYC).", "r²SCAN+U single point with band energies (14 atoms, 48 k-points, bands at 1 k-point, spin-polarised): 17 s on 4 vCPUs (AMD EPYC).", "r²SCAN+U single point with band energies (140 atoms, 15 k-points, bands at 22 k-points, spin-polarised, cell with vacuum): 18 min on 16 vCPUs (AMD EPYC).", "HSE06 single point with band energies (14 atoms, 48 k-points, bands at 5 k-points, spin-polarised): 94 s on 16 vCPUs (AMD EPYC).", "HSE06 single point, with its SCF unconverged, 4 runs (84 atoms, spin-polarised, cell with vacuum): from 17 min (4 k-points) to 23 min (6 k-points) on 32 vCPUs (AMD EPYC), summing to 82 min.", "r²SCAN+U single point, with its SCF unconverged, 3 runs (70 atoms, 16 k-points, spin-polarised, cell with vacuum): 28 to 99 min each on 16 vCPUs (AMD EPYC), summing to 2.8 h.", "r²SCAN+U single point, with its SCF unconverged, 4 runs (spin-polarised, cell with vacuum): from 53 min to 2.7 h (both of those: 140 atoms, 9 k-points) on 32 vCPUs, summing to 7.5 h.", "r²SCAN+U relaxation in a fixed cell (84 atoms, 6 k-points, spin-polarised, cell with vacuum, 13 steps): 2.0 h on 16 vCPUs (AMD EPYC).", "Together these used 482 vCPU-hours."]}}